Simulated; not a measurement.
{"fragment": "Al(CH3CH(CH2)CH3)2", "formula": "AlC8H18", "abbreviations": {"CH3CH(CH2)CH3": "isobutyl, C4H9"}, "face": "Al₃Sc(111)", "about": "Part of a network of reactions for the thermal atomic layer deposition of Al3Sc on itself. The slab was cut from the crystal at rev-vdW-DF2's lattice (a = 4.094 Å), and is 7.3 Å thick, with its lowest 50% of atoms held and Al and Sc outermost. In rev-vdW-DF2 it had the lowest surface energy of 9 endings of 5 low-index faces that aren't polar, each in its smallest cell, at chemical potentials midway between those of the film's equilibria with its two neighbouring solids. In rev-vdW-DF2's tests of this slab with Cl, CO and an adatom, a finer k-mesh than the energies' moved an energy of adsorption by up to 0.03 eV (2.3%), a wider cell (where the site was the same) by 0.04 eV (2.8%), and more held layers by 0.11 eV (7.6%), where the percentages are of those energies' mean size.", "method": "Plane-wave PAW DFT. rev-vdW-DF2 made the structures and vibrations, from starts that learned potentials proposed, and r²SCAN+rVV10, optB88-vdW and RPBE are single points on those structures. optB88-vdW is close kin to rev-vdW-DF2, so their agreement shows little, and RPBE has no dispersion, so it binds large fragments too weakly. A star marks what is adsorbed. Each fragment is alone in its cell on a clean face, where a film that grows is crowded and rough. Energies are electronic, with no zero-point energy unless they say so. The slab is Al48Sc16, with its lowest 32 atoms held, in a cell of 1.16 nm² by 25 Å, with a dipole correction. Its k-mesh is 2×2 shifted for structures and 3×3 shifted for energies, which are extrapolated from a Gaussian smearing of 0.2 eV. Each energy had a search for lower electronic states. rev-vdW-DF2's also tested for a magnet, and the other methods have spin only where it found one. Free molecules and solids were relaxed in rev-vdW-DF2 too, in cells and meshes of their own, and each method has one cutoff for them and the slab. Atoms count as bonded within 1.22 times the sum of their covalent radii plus 0.1 Å, and hollows of different stacking aren't told apart. Wavenumbers are with the slab held still, so by the reduced mass the stretch of a bond to one of its atoms is too low, by up to about half where that atom is much the lighter.", "search": "The learned potential PET-MAD relaxed 112 starts, which were made by docking it at random sites. It then tried 96 changes to the lowest. Another learned potential relaxed 144 more starts. DFT relaxed 5 of the proposed structures.", "known_errors": ["Against 9 binding energies of H, O and small molecules on Ru, Rh and Ir, derived from measurements, the mean absolute error was 0.33 eV (29% of the mean size) in rev-vdW-DF2, 0.49 (43%) in r²SCAN+rVV10, 0.33 (29%) in optB88-vdW and 0.29 (25%) in RPBE. In rev-vdW-DF2, all of them were too strong. RPBE's error is mostly that of NH₃ and two alkanes, which it binds too weakly or not at all. In rev-vdW-DF2, 7 differences between them of over 0.2 eV (0.61 on average) were 25% off, and 100% had the right sign. So rev-vdW-DF2 missed our pass mark (0.2 eV and 25%, with differences under 50% off and 85% right in sign). Trends between faces are barely tested. No measured case had a halogen, a precursor or a large ligand, or was on Mo or a compound.", "In all 26 whole reactions that were checked against tabulated enthalpies (of metal halides, carbonyls and RuO₄), all four methods put the way from the gaseous precursor to the film too far uphill, by a mean 1.6 to 1.9 eV a molecule (47% to 57% of the mean size). Their spread doesn't show this error, and how it's shared among the steps is unknown.", "A random 75 early fragments were searched again, about three times as hard and from another seed. In rev-vdW-DF2 that found a state over 0.1 eV lower (3% of a mean formation energy) in 6 of them, by at most 0.8 eV. The larger ones among them had had about 50 to 65 starts on PET-MAD, where later ones have 112."], "first_starts_that_became_something_else_on_PET-MAD": {"Al(CH3CH(CH2)CH3)* + CH3CH(CH2)CH3*": 2}, "formation_energy_eV": {"reaction": "Al(solid) + 8 CH4(g) → Al(CH3CH(CH2)CH3)2* + 7 H2(g)", "rev-vdW-DF2": 3.76, "r²SCAN+rVV10": 4.38, "optB88-vdW": 3.53, "RPBE": 6.13, "range": "2.60 eV, 58% of their mean size (0.85 eV without RPBE)", "signs": "agree"}, "in_rev-vdW-DF2": {"bonded": "Al to 2 Al and 1 Sc; C to 1 Sc; H to 1 Sc", "bonds_to_the_slab_Å": {"Al1–Al(s)": [2.66, 2.71], "Al1–Sc(s)": [2.84], "C2–Sc(s)": [2.73], "H4–Sc(s)": [2.28]}, "own_bonds_Å": {"Al1–C2": 2.03, "C2–C5": 1.54, "C5–C7": 1.53, "C5–C11": 1.53, "Al1–C15": 2.0, "C15–C18": 1.54, "C18–C20": 1.53, "C18–C24": 1.53}, "bader_charge_e": -0.05, "bader_charges_e": {"Al1": 1.5, "C2": -0.72, "C5": 0.08, "C7": 0.02, "C11": 0.02, "C15": -0.66, "C18": 0.09, "C20": 0.01, "C24": 0.02}, "work_function_eV": {"clean": 4.43, "with_it": 4.12}, "d_band_centre_of_the_bonded_atoms_when_clean_eV": 1.95, "largest_move_of_a_slab_atom_Å": 0.16, "wavenumbers_cm-1": "35 42 47 57 67 69 91 92 125 147 182 209 215 242 250 267 286 309 345 374 385 410 418 565 595 641 667 798 800 889 894 920 930 937 942 977 991 1042 1056 1137 1144 1150 1167 1178 1180 1264 1276 1289 1302 1343 1345 1362 1363 1370 1385 1424 1425 1432 1437 1444 1445 1448 1452 2734 2740 2848 2876 2899 2904 2908 2915 2923 2945 2963 2969 2979 2986 2990 2991 2997 2998", "poses_and_their_eV_above_it_on_the_structures_mesh": [["Al to 2 Al and 1 Sc; C to 1 Sc; H to 1 Sc", 0.0], ["Al to 2 Al and 1 Sc; C to 1 Sc", 0.02], ["Al to 2 Al and 1 Sc; C to 1 Sc; H to 1 Sc", 0.03], ["Al to 2 Al and 1 Sc; C to 1 Sc; H to 1 Sc", 0.05]], "structure_Å": "Al1 0.00 0.00 2.06; C2 -1.75 0.82 2.69; H3 -1.34 1.53 3.44; H4 -2.35 1.51 2.05; C5 -2.73 -0.14 3.38; H6 -3.21 -0.75 2.58; C7 -2.03 -1.12 4.33; H8 -1.50 -0.58 5.12; H9 -1.30 -1.75 3.80; H10 -2.76 -1.79 4.81; C11 -3.85 0.62 4.10; H12 -4.38 1.29 3.40; H13 -3.43 1.25 4.90; H14 -4.58 -0.06 4.54; C15 1.43 -0.38 3.40; H16 0.97 -0.39 4.40; H17 1.80 -1.41 3.22; C18 2.62 0.60 3.41; H19 3.04 0.63 2.37; C20 2.17 2.02 3.75; H21 1.71 2.05 4.76; H22 3.01 2.73 3.75; H23 1.42 2.40 3.03; C24 3.73 0.13 4.34; H25 4.59 0.83 4.32; H26 3.37 0.07 5.38; H27 4.10 -0.86 4.05; Sc(s) -1.71 0.86 -0.04; Al(s) 1.19 0.94 -0.13; Al(s) -0.32 -1.70 -0.03"}, "run_times": ["a search for a fragment's poses with the learned potential PET-MAD (91 atoms): 635 s on 16 vCPUs (AMD EPYC).", "relaxations with a learned potential, and not DFT (91 atoms): 44 s on one shared H100.", "rev-vdW-DF2 relaxation of a slab, 6 runs (64 to 91 atoms): 17 to 162 s each on 16 vCPUs (AMD EPYC).", "rev-vdW-DF2 single point on a slab, with a search for lower electronic states, 3 runs (64 to 91 atoms): 14 to 171 s each on 16 vCPUs (AMD EPYC).", "r²SCAN+rVV10 single point on a slab, with a search for lower electronic states, 2 runs (64 to 91 atoms): 59 to 90 s each on 16 vCPUs (AMD EPYC).", "optB88-vdW single point on a slab, with a search for lower electronic states, 2 runs (64 to 91 atoms): 23 to 47 s each on 16 vCPUs (AMD EPYC, Intel Xeon).", "RPBE single point on a slab, with a search for lower electronic states, 2 runs (64 to 91 atoms): 12 to 20 s each on 16 vCPUs (AMD EPYC).", "rev-vdW-DF2 force constants of an adsorbate by finite differences in the DFT code, 5 runs (91 atoms): 282 to 716 s each on 16 vCPUs (AMD EPYC, Intel Xeon)."]}